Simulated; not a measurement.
{"formula": "AgIn3As2S2", "space_group": "P-4m2", "property": "effective masses", "method": {"name": "r²SCAN+rVV10 without spin–orbit coupling or phonons, as the bare bands' conductivity masses, averaged over each edge's carriers at 300 K", "program": "The DFT code and BoltzTraP2 26.3.1"}, "notes": ["A carrier's mass is the harmonic mean over directions.", "The distance to the next band is the least at one k-point, among the states within 0.1 eV of the edge.", "A density-of-states mass gives the effective density of states at 300 K, and can lie under the conductivity mass where a band isn't parabolic.", "Spin–orbit coupling on its heavy atoms can change the masses markedly.", "Spin–orbit coupling splits a degenerate valence top, and can make the holes' density-of-states mass lighter.", "The remaining notes are on the crystal's structure and ground state.", "r²SCAN+rVV10 puts Cu's and Ag's filled d levels too high, so such a compound's gap is typically 0.6 to 1.1 eV too narrow, and can close."], "caution": "Some of these results are doubtful; see the notes after them.", "structure": {"cell": {"a": 4.204, "c": 11.838}, "sites": [["Ag", "1a", 0, 0, 0], ["In", "1d", 0, 0, 0.5], ["In", "2f", 0.5, 0.5, 0.2386], ["As", "2g", 0, 0.5, 0.3689], ["S", "2g", 0, 0.5, 0.8788]], "relaxed_in": "r²SCAN+rVV10", "starting_structure": "a calculated one, made by putting other elements into a structure from the Materials Project or the Crystallography Open Database and relaxing it with the learned potential PET-OMat"}, "values": {"electron_mass_mₑ": 0.049, "electron_masses_by_direction_mₑ": {"in the ab plane": 0.043, "along c": 0.068}, "electron_density_of_states_mass_mₑ": 0.041, "effective_density_of_conduction_states_at_300_K_per_cm3": 2.1e+17, "conduction_bottom_at": "Γ", "distance_to_the_next_conduction_band_eV": 1.72, "hole_mass_mₑ": 0.62, "hole_masses_by_direction_mₑ": {"in the ab plane": 0.55, "along c": 0.85}, "hole_density_of_states_mass_mₑ": 1.3, "effective_density_of_valence_states_at_300_K_per_cm3": 3.7e+19, "valence_top_at": "Γ", "distance_to_the_next_valence_band_eV": 0.0}, "ground_state": {"method": "r²SCAN+rVV10", "program": "dft", "energy_above_hull_meV_per_atom": 42, "magnetic_order": "none"}, "notes_on_the_results": {"notes": ["Two bands meet at the valence top.", "The gap of these bands, 0.18 eV, is well under HSE06's with spin–orbit coupling, 0.62, so a light band's mass is probably too light."], "on_the_method": {"known_error": "These bands' gap is far from HSE06's, which our tests don't cover, and a light band's mass can then be off by a factor of two or more."}}, "run_times": {"this_property": ["r²SCAN+rVV10 single point with band energies (8 atoms, 128 k-points, bands at 40 k-points): 22 s on 4 vCPUs (AMD EPYC).", "r²SCAN+rVV10 single point with band energies, 5 runs (8 atoms, 128 k-points): from 15 s (bands at 110 k-points) to 36 s (bands at 320 k-points) on 16 vCPUs, summing to 2.0 min.", "BoltzTraP2, band interpolation and Boltzmann transport (8 atoms, 4 bands, 621 irreducible k-points): 11 s on 4 vCPUs (AMD EPYC).", "Together these used 34 vCPU-minutes."]}}